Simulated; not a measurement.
{"formula": "Zr3Hg", "space_group": "Pm-3n", "property": "Bader charges", "method": {"name": "r²SCAN, with Bader's analysis of the density", "program": "our DFT code", "known_error": "In our tests on over 100 crystals, our DFT code's and VASP's mean charges of an element differed by 0.01 e in the median, and by about 0.3 e at most, in perchlorates, where our DFT code's match a calculation with all the electrons."}, "notes": ["A Bader charge is not an oxidation state: in a salt it's usually smaller, and in an alloy it also counts how the atoms share the space.", "Our own script averages the atoms' charges, and gives any maximum of the density on a bond between two like atoms of a non-metal or metalloid to those atoms.", "Electrons between the atoms, as in an electride, count as an atom's unless the density has a maximum there.", "The values leave out spin–orbit coupling."], "caution": "The crystal's structure or ground state is in some doubt; see the notes after the results.", "values": {"mean_charges_e": {"Zr": 0.68, "Hg": -2.03}, "mean_basin_volumes_Å3": {"Zr": 19.1, "Hg": 29.9}}, "structure": {"cell": {"a": 5.584}, "sites": [["Zr", "6c", 0.25, 0, 0.5], ["Hg", "2a", 0, 0, 0]], "relaxed_in": "r²SCAN", "starting_structure": "a measured one from the Crystallography Open Database"}, "ground_state": {"method": "r²SCAN", "program": "our DFT code", "energy_above_hull_meV_per_atom": 0, "magnetic_order": "none"}, "notes_on_the_results": {"notes": ["The remaining notes are on the crystal's structure and ground state.", "Only estimates put some other structures of this formula higher, so one may still be lower. They rest partly on a stored DFT result in VASP's r²SCAN+D4, shifted by a fit to the scale of our DFT code's r²SCAN, and partly on a structure that a learned potential relaxed, and DFT didn't."]}, "run_times": {"this_property": ["Our DFT code, r²SCAN single point with Bader charges (8 atoms, 500 k-points): 12 s on 4 vCPUs (AMD EPYC)."]}}